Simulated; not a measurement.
{"material": "amorphous SiO₂/largely crystalline HfO₂ with an oxide layer of 75% Zr and 25% Sr", "family": "dipole layers between amorphous silica and largely crystalline hafnia", "design": {"dopant": "Sr", "codopant": "Zr", "share": 75}, "added_cations_1e14_per_cm2": {"Sr": 1.81, "Zr": 5.44}, "method": "Learned potentials made this structure. NEP89 quenched the two films, and PET-MAD relaxed them, and then, with every mass set to 25 u, melted the middle of the stack at 5000 K, held it at 3200 K for 4.5 ps, cooled it to 1400 K in 9 ps and then to 100 K, and relaxed it. r²SCAN at 500 eV (PAW, Γ point, dipole correction) then relaxed it for up to 12 steps, towards 0.12 eV/Å. Atoms tagged 0 stayed where the potentials put them, and those tagged 2 moved as one body. The undoped stacks' and crystalline oxides' values were calculated beforehand in the DFT code, with the same PAW files. A threshold shift is the vacuum step of a blank, which is the same stack with a layer of HfO₂, less this stack's.", "check_against_measurements": "This method missed its check: for six elements, differences between mean shifts were 0.32 V off, where 0.25 was allowed and predicting no change gives 0.44. That supports a large change's direction, and not its size. The other quantities are unchecked. Measured with Sr alone, in other stacks: the most negative of five caps of unknown dose (Kirsch et al., Applied Physics Letters, 2008), whose shifts were 0.25 to 0.6 V in size (Sivasubramani et al., VLSI Symposium 2007). No measured shift was compared for Zr.", "limits": "There is no silicon channel, gate metal or fixed charge, and the layer was put at the interface by hand. The potentials have no explicit long-range electrostatics. PET-MAD's energies favour large dipoles more than r²SCAN's do, so it probably exaggerates differences between layers. The slab's free faces can set its gap. The melt's height is fixed by an assumed volume for each oxide, which the added thickness mostly repeats.", "note": "This is one small glass. Its step scatters from glass to glass by 0.6 to 1.2 V, depending on the layer, so only the mean of many is a prediction. A state's shares are as the DFT code divides it among the atoms, and another division would give other shares.", "zero_of_the_shifts": "The blank only adds HfO₂ to HfO₂, which should shift nothing, yet its vacuum step lies 0.26 ± 0.05 V from that of the stack with no layer, for an unknown cause. So the zero of these shifts is unsure by about that much, and those from the blank were mostly more negative than the measured ones.", "threshold_shift_of_all_cells_V": {"mean": -0.429, "standard_error": 0.064, "cells": 127, "mean_from_the_stack_with_no_layer": -0.161}, "r2SCAN": {"vacuum_step_hafnia_less_silica_eV": -0.292, "slab_gap_eV": 4.17, "highest_filled_state_shares": {"O": 0.95, "Si": 0.0, "Hf": 0.03, "Zr": 0.02, "Sr": 0.0}, "lowest_empty_state_shares": {"O": 0.44, "Si": 0.04, "Hf": 0.06, "Zr": 0.45, "Sr": 0.02}, "threshold_shift_V": -0.624, "largest_force_left_eV_per_angstrom": 0.115, "dopants": {"Sr": {"effective_coordination_number": 5.75, "oxygen_bond_angstrom": 2.516, "share_of_its_oxygens_on_Si": 0.64, "share_of_its_oxygens_on_Hf": 0.18}, "Zr": {"effective_coordination_number": 4.79, "oxygen_bond_angstrom": 2.039, "share_of_its_oxygens_on_Si": 0.28, "share_of_its_oxygens_on_Hf": 0.52}}, "Si_O_Si_bridges": 43, "oxygens_on_one_Si": 10, "O_O_bonds": 0}, "structure_from_the_learned_potentials": {"cell_angstrom": [10.5, 10.5, 30.0], "elements": "O O O O O O O O O O Si O O Si O Si O Si Si Si O O Si O Si Si O O O O O O O O O Si Si Si Si O O O O Si Si Si Si O O O O O O Si O Si Si Si O Si Si O O O Si O O O O O O O O O Hf O O Hf O O O O Hf Hf O Hf Hf O O O O O O O Hf Hf Hf O O O Hf O O O O Hf O O O O O Hf Hf O O O O Hf O O O Hf Hf O O Hf Hf O O O Hf O Hf O O Hf Hf O Hf O Hf O O O O O Zr Zr Sr Zr O O O O O O Zr O O Sr Zr O O O O Zr", "tags": "1111110101100110011011001100011111101000000011001010110101000101010000002122121222221111211211111221122111122212122222112121221122222111112122111111111111111111111111", "positions_angstrom": [[1.325, 4.825, 11.467], [8.24, 2.315, 18.961], [9.242, 9.844, 11.098], [1.152, 0.448, 10.531], [10.405, 3.875, 13.659], [9.361, 5.122, 11.61], [4.453, 9.65, 7.154], [7.588, 0.271, 16.083], [8.537, 1.467, 6.705], [8.449, 7.345, 10.698], [2.66, 5.644, 11.832], [7.376, 3.233, 5.392], [0.946, 4.693, 7.394], [3.437, 2.992, 12.847], [5.681, 0.367, 11.143], [6.876, 3.673, 9.316], [5.668, 2.308, 6.917], [5.528, 1.066, 12.683], [1.322, 2.103, 10.676], [7.638, 4.477, 6.433], [7.349, 4.867, 10.258], [7.001, 2.115, 9.771], [7.037, 1.801, 6.177], [3.736, 7.984, 9.213], [9.501, 3.771, 15.026], [10.269, 10.246, 9.941], [4.227, 7.091, 6.806], [0.634, 2.072, 6.986], [2.06, 8.692, 7.287], [6.795, 1.085, 13.668], [3.39, 4.624, 12.901], [3.634, 5.747, 10.501], [8.51, 2.497, 14.96], [10.47, 2.648, 11.382], [9.779, 8.057, 12.966], [10.15, 5.696, 7.418], [8.7, 8.485, 11.849], [1.544, 3.213, 7.723], [5.978, 0.838, 9.564], [6.539, 0.26, 5.8], [0.088, 8.867, 9.12], [5.784, 6.479, 8.783], [7.687, 3.846, 7.931], [4.573, 2.698, 8.043], [6.044, 7.745, 12.708], [4.692, 6.838, 9.935], [0.469, 8.68, 7.538], [9.09, 5.178, 6.292], [5.409, 7.566, 11.164], [5.279, 3.87, 8.958], [1.136, 2.362, 18.87], [10.352, 9.984, 6.762], [2.628, 2.31, 11.589], [7.2, 1.576, 15.197], [9.738, 0.863, 8.892], [0.0, 4.122, 12.089], [5.798, 6.813, 7.175], [8.691, 5.798, 10.327], [4.536, 1.378, 8.999], [9.944, 0.983, 7.292], [3.575, 8.362, 7.624], [7.265, 8.82, 12.5], [6.461, 5.6, 6.346], [2.761, 2.377, 14.184], [6.073, 9.755, 7.017], [4.988, 2.599, 12.53], [9.519, 5.755, 8.911], [6.605, 8.215, 6.865], [3.15, 3.108, 7.382], [6.627, 10.364, 8.433], [1.504, 2.949, 9.311], [10.481, 7.232, 7.02], [4.712, 1.334, 22.79], [8.31, 7.69, 18.702], [1.21, 8.056, 24.18], [1.207, 9.309, 22.597], [2.92, 10.456, 20.833], [6.458, 5.471, 23.08], [5.155, 4.985, 15.279], [1.212, 6.584, 22.792], [6.458, 4.096, 24.55], [8.206, 9.311, 22.597], [9.959, 5.473, 23.08], [4.711, 2.804, 24.182], [9.898, 7.938, 20.809], [1.267, 3.774, 20.436], [5.062, 3.889, 16.968], [1.046, 5.07, 18.8], [8.209, 6.587, 22.79], [4.956, 2.479, 18.688], [9.851, 8.65, 16.061], [1.212, 4.058, 22.6], [6.553, 7.908, 20.639], [2.87, 6.382, 17.188], [3.036, 6.529, 19.149], [1.249, 9.051, 20.472], [9.995, 1.247, 19.338], [2.961, 1.656, 24.608], [2.959, 4.097, 24.558], [6.554, 10.463, 20.927], [8.222, 3.754, 20.503], [9.955, 1.658, 24.607], [2.961, 6.908, 24.608], [6.411, 5.172, 20.867], [3.013, 2.623, 20.478], [6.477, 6.308, 19.128], [8.353, 5.201, 19.163], [6.459, 9.348, 24.555], [8.21, 1.339, 22.781], [4.71, 6.586, 22.788], [3.01, 7.968, 20.675], [9.957, 0.222, 23.081], [4.694, 3.749, 20.468], [6.458, 6.905, 24.607], [9.959, 6.907, 24.606], [4.715, 9.31, 22.595], [4.706, 4.059, 22.599], [2.959, 0.222, 23.08], [6.914, 7.814, 16.137], [9.998, 2.678, 20.775], [1.208, 1.334, 22.797], [4.763, 9.018, 20.443], [4.711, 8.055, 24.18], [3.091, 3.676, 16.776], [2.96, 9.348, 24.549], [8.209, 2.806, 24.176], [6.48, 1.21, 19.294], [6.444, 2.631, 20.749], [8.209, 4.063, 22.594], [6.464, 1.654, 24.604], [8.208, 8.056, 24.181], [9.958, 4.099, 24.551], [6.462, 0.219, 23.079], [6.544, 5.31, 17.348], [0.028, 3.632, 16.247], [9.967, 6.478, 19.424], [8.197, 9.036, 20.476], [8.192, 10.292, 18.803], [1.209, 2.807, 24.184], [2.901, 5.176, 20.865], [2.96, 5.469, 23.084], [9.954, 9.349, 24.552], [10.096, 5.202, 20.988], [9.904, 10.485, 20.923], [1.161, 7.576, 19.035], [6.657, 6.417, 13.351], [2.896, 1.076, 18.953], [1.552, 4.839, 16.766], [3.235, 9.191, 11.915], [0.442, 7.993, 14.573], [2.369, 7.048, 12.53], [3.047, 0.691, 16.914], [4.628, 5.03, 18.924], [8.655, 5.134, 15.164], [1.872, 9.466, 14.414], [4.803, 7.576, 18.926], [8.156, 9.064, 16.935], [4.806, 8.279, 13.538], [1.108, 10.376, 18.942], [3.582, 6.681, 14.784], [6.902, 5.976, 15.332], [4.303, 0.312, 13.452], [4.812, 10.438, 19.014], [1.128, 6.272, 15.218], [6.032, 2.38, 15.996], [2.969, 0.574, 15.0]]}, "structure_after_r2SCAN": {"cell_angstrom": [10.5, 10.5, 30.0], "elements": "O O O O O O O O O O Si O O Si O Si O Si Si Si O O Si O Si Si O O O O O O O O O Si Si Si Si O O O O Si Si Si Si O O O O O O Si O Si Si Si O Si Si O O O Si O O O O O O O O O Hf O O Hf O O O O Hf Hf O Hf Hf O O O O O O O Hf Hf Hf O O O Hf O O O O Hf O O O O O Hf Hf O O O O Hf O O O Hf Hf O O Hf Hf O O O Hf O Hf O O Hf Hf O Hf O Hf O O O O O Zr Zr Sr Zr O O O O O O Zr O O Sr Zr O O O O Zr", "tags": "1111110101100110011011001100011111101000000011001010110101000101010000002122121222221111211211111221122111122212122222112121221122222111112122111111111111111111111111", "positions_angstrom": [[1.414, 4.888, 11.253], [8.876, 2.099, 18.639], [9.356, 9.843, 11.134], [1.23, 0.423, 10.457], [10.885, 3.899, 13.511], [9.433, 5.057, 11.587], [4.453, 9.65, 7.154], [8.196, 0.076, 15.665], [8.537, 1.467, 6.705], [8.512, 7.327, 10.695], [2.733, 5.624, 11.789], [7.376, 3.233, 5.392], [0.946, 4.693, 7.394], [3.543, 2.932, 12.766], [5.75, 0.33, 11.114], [6.876, 3.673, 9.316], [5.668, 2.308, 6.917], [5.724, 1.088, 12.629], [1.402, 2.057, 10.64], [7.638, 4.477, 6.433], [7.373, 4.854, 10.266], [7.0, 2.117, 9.762], [7.037, 1.801, 6.177], [3.736, 7.984, 9.213], [9.966, 3.677, 14.849], [10.312, 10.252, 9.929], [4.227, 7.091, 6.806], [0.634, 2.072, 6.986], [2.06, 8.692, 7.287], [7.086, 1.146, 13.458], [3.433, 4.563, 12.828], [3.783, 5.792, 10.549], [9.002, 2.398, 14.639], [10.563, 2.621, 11.342], [10.012, 7.912, 12.838], [10.15, 5.696, 7.418], [8.87, 8.444, 11.846], [1.544, 3.213, 7.723], [5.978, 0.838, 9.564], [6.539, 0.26, 5.8], [0.088, 8.867, 9.12], [5.784, 6.479, 8.783], [7.687, 3.846, 7.931], [4.573, 2.698, 8.043], [6.205, 7.784, 12.634], [4.762, 6.91, 9.943], [0.469, 8.68, 7.538], [9.09, 5.178, 6.292], [5.532, 7.714, 11.086], [5.279, 3.87, 8.958], [1.775, 2.148, 18.56], [10.352, 9.984, 6.762], [2.743, 2.268, 11.494], [7.72, 1.452, 14.96], [9.738, 0.863, 8.892], [0.164, 4.126, 11.96], [5.798, 6.813, 7.175], [8.721, 5.774, 10.338], [4.536, 1.378, 8.999], [9.944, 0.983, 7.292], [3.575, 8.362, 7.624], [7.46, 8.819, 12.532], [6.461, 5.6, 6.346], [2.877, 2.292, 14.081], [6.073, 9.755, 7.017], [5.104, 2.588, 12.448], [9.519, 5.755, 8.911], [6.605, 8.215, 6.865], [3.15, 3.108, 7.382], [6.627, 10.364, 8.433], [1.504, 2.949, 9.311], [10.481, 7.232, 7.02], [5.357, 1.106, 22.453], [8.899, 7.469, 18.37], [1.855, 7.828, 23.842], [1.852, 9.082, 22.259], [3.58, 10.231, 20.505], [7.104, 5.243, 22.742], [5.647, 4.692, 15.003], [1.857, 6.356, 22.455], [7.103, 3.868, 24.212], [8.851, 9.084, 22.26], [10.604, 5.245, 22.742], [5.357, 2.576, 23.844], [10.526, 7.713, 20.446], [1.884, 3.546, 20.127], [5.577, 3.707, 16.744], [1.658, 4.838, 18.497], [8.854, 6.359, 22.452], [5.497, 2.226, 18.438], [10.353, 8.366, 15.814], [1.858, 3.83, 22.262], [7.189, 7.687, 20.324], [3.571, 5.977, 16.912], [3.667, 6.287, 18.87], [1.876, 8.816, 20.131], [10.632, 1.034, 19.015], [3.606, 1.428, 24.27], [3.604, 3.869, 24.221], [7.204, 10.25, 20.582], [8.858, 3.535, 20.167], [10.6, 1.43, 24.27], [3.606, 6.68, 24.27], [7.062, 4.944, 20.55], [3.621, 2.408, 20.234], [7.119, 6.107, 18.837], [8.973, 4.974, 18.812], [7.104, 9.12, 24.218], [8.855, 1.111, 22.444], [5.355, 6.358, 22.451], [3.64, 7.752, 20.356], [10.602, -0.006, 22.743], [5.324, 3.501, 20.181], [7.103, 6.677, 24.269], [10.604, 6.679, 24.268], [5.361, 9.083, 22.257], [5.352, 3.831, 22.261], [3.604, -0.006, 22.742], [7.353, 7.66, 15.821], [10.63, 2.45, 20.456], [1.854, 1.106, 22.459], [5.398, 8.794, 20.112], [5.356, 7.828, 23.842], [3.634, 3.292, 16.536], [3.605, 9.121, 24.211], [8.855, 2.578, 23.838], [7.103, 1.0, 18.953], [7.085, 2.407, 20.414], [8.855, 3.836, 22.256], [7.109, 1.427, 24.267], [8.854, 7.828, 23.843], [10.603, 3.871, 24.214], [7.107, -0.009, 22.742], [7.086, 5.163, 17.023], [0.462, 3.462, 16.077], [10.584, 6.263, 19.071], [8.827, 8.827, 20.134], [8.792, 10.078, 18.437], [1.855, 2.579, 23.847], [3.528, 4.96, 20.545], [3.606, 5.241, 22.747], [10.6, 9.121, 24.215], [10.716, 4.988, 20.639], [10.514, 10.258, 20.582], [1.811, 7.338, 18.695], [6.743, 6.372, 13.155], [3.556, 0.88, 18.708], [2.133, 4.526, 16.509], [3.4, 9.216, 11.898], [0.905, 7.708, 14.285], [2.445, 7.014, 12.535], [3.596, 0.39, 16.707], [5.27, 4.784, 18.652], [9.133, 5.052, 14.933], [2.138, 9.363, 14.171], [5.424, 7.337, 18.621], [8.66, 8.866, 16.605], [4.969, 8.299, 13.472], [1.731, 10.158, 18.647], [4.08, 6.463, 14.615], [7.336, 5.809, 15.063], [4.565, 0.303, 13.44], [5.473, 10.194, 18.675], [1.646, 6.06, 15.095], [6.676, 2.195, 15.945], [3.164, 0.466, 14.876]]}, "run_times": ["melt and quench of 2 cells with the learned potential PET-MAD, 64 runs (166 atoms): 2,000 to 5,212 s each on 4 vCPUs (AMD EPYC, Intel Xeon).", "r²SCAN relaxation, 128 runs (166 atoms): 101 to 847 s each on 16 vCPUs (AMD EPYC, Intel Xeon).", "HSE06 single point, 4 runs (166 atoms): 490 to 643 s each on 16 vCPUs (AMD EPYC)."]}